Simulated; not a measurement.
{"formula": "CdS2O7", "space_group": "P2_1/c", "property": "Bader charges", "method": {"name": "r²SCAN, with Bader's analysis of the density", "program": "our DFT code", "known_error": "In our tests on over 100 crystals, our DFT code's and VASP's mean charges of an element differed by 0.01 e in the median, and by about 0.3 e at most, in perchlorates, where our DFT code's match a calculation with all the electrons."}, "notes": ["Sites are numbered by element in the order of the structure's list, and are given only where an element's atoms differ by 0.05 e or more.", "A Bader charge is not an oxidation state: in a salt it's usually smaller, and in an alloy it also counts how the atoms share the space.", "Our own script averages the atoms' charges, and gives any maximum of the density on a bond between two like atoms of a non-metal or metalloid to those atoms.", "The remaining notes are on the crystal's structure and ground state.", "The gap in r²SCAN is typically 20 to 30% too narrow, by our tests."], "values": {"mean_charges_e": {"Cd": 1.54, "S": 4.02, "O": -1.37}, "charges_of_unlike_sites_e": {"O1": -1.38, "O2": -1.38, "O3": -1.39, "O4": -1.38, "O5": -1.28, "O6": -1.38, "O7": -1.39}, "mean_basin_volumes_Å3": {"Cd": 14.3, "S": 3.7, "O": 16.3}}, "structure": {"cell": {"a": 5.201, "b": 13.012, "c": 9.682, "beta": 121.1}, "sites": [["Cd", "4e", 0.1337, 0.1534, 0.3299], ["S", "4e", 0.2774, 0.6825, 0.5877], ["S", "4e", 0.3654, 0.0228, 0.6914], ["O", "4e", 0.0055, 0.6726, 0.432], ["O", "4e", 0.1824, 0.5129, 0.2547], ["O", "4e", 0.2367, 0.1099, 0.5832], ["O", "4e", 0.238, 0.7412, 0.7028], ["O", "4e", 0.3254, 0.5636, 0.6516], ["O", "4e", 0.4555, 0.209, 0.9158], ["O", "4e", 0.4718, 0.5583, 0.1313]], "relaxed_in": "r²SCAN", "starting_structure": "a calculated one from the Materials Project"}, "ground_state": {"method": "r²SCAN", "program": "our DFT code", "energy_above_hull_meV_per_atom": 0, "magnetic_order": "none"}, "notes_on_the_results": {"notes": ["The basins leave out 3% of the cell, where the density is under 0.001 electrons per bohr³."]}, "run_times": {"this_property": ["Our DFT code, r²SCAN single point with Bader charges (40 atoms, 72 k-points): 28 s on 16 vCPUs (AMD EPYC)."]}}